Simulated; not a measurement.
{"formula": "Fe6CoPd5", "space_group": "Immm", "property": "magnetic ground state among collinear orders", "method": {"name": "r²SCAN", "program": "dft", "known_error": "On metals of V to Ni other than oxides and halides in our tests, it told rightly whether a magnet has a net moment or is an antiferromagnet in 82 of 96, made strong magnets' net moments 14% too large on average, and gave moments to 13 of 22 that have no magnetic order. Its competing phases and elements may have used any of our builds. Put on one zero, their energies agreed within 0.13 meV per atom in nine of ten, but about one magnetic run in fifty ended in another state."}, "notes": ["The moments are spins alone, and a site's is that within a sphere whose radius is about 0.4 of its atom's shortest bond.", "A label such as Fe1 counts that element's sites, in the structure's order.", "Moments that are too large can reverse the polarisation's sign, as they do in iron.", "r²SCAN puts the magnetic metals Cr, Fe and Co too low in energy beside many of their compounds, so one that has been made can seem unstable, most of all where that element is among its competing phases.", "In our tests r²SCAN made most magnetic metals' net moments too large, a few by over half. A weak moment can be several times too large, and even a large one may not be real."], "caution": "Some of these results are doubtful; see the notes after them.", "structure": {"cell": {"a": 3.873, "b": 7.223, "c": 11.462}, "sites": [["Fe", "4g", 0, 0.2386, 0], ["Fe", "8l", 0, 0.2589, 0.341], ["Co", "2b", 0, 0.5, 0.5], ["Pd", "2c", 0.5, 0.5, 0], ["Pd", "4i", 0, 0, 0.1704], ["Pd", "4j", 0.5, 0, 0.3353]], "relaxed_in": "r²SCAN", "starting_structure": "a calculated one from the Alexandria database"}, "values": {"magnetic_order": "ferromagnetic", "kind_of_order_is_decided_in_this_method": true, "net_moment_μB_per_formula_unit": 22.05, "magnetisation_T": 1.6, "site_moments_μB": {"Fe1": 3.17, "Fe2": 3.24, "Co": 1.9, "Pd1": 0.34, "Pd2": 0.36, "Pd3": 0.35}, "spin_polarisation_at_fermi_level_percent": -66, "list_of_orders": [{"order": "parallel spins", "energy_meV_per_magnetic_atom": 0}, {"order": "spins opposed in none of the Co–Fe2 pairs at 2.52 Å, none of the Co–Fe1 pairs at 2.59 Å, half of the Fe2–Fe2 pairs at 2.85 Å and half of the Fe1–Fe2 pairs at 3.91 Å", "energy_meV_per_magnetic_atom": 65}, {"order": "spins opposed in none of the Co–Fe2 pairs at 2.52 Å, none of the Co–Fe1 pairs at 2.59 Å, all of the Fe2–Fe2 pairs at 2.85 Å and all of the Fe1–Fe2 pairs at 3.91 Å", "energy_meV_per_magnetic_atom": 75}, {"order": "spins opposed in all of the Co–Fe2 pairs at 2.52 Å, half of the Co–Fe1 pairs at 2.59 Å, half of the Fe2–Fe2 pairs at 2.85 Å and none of the Fe1–Fe2 pairs at 3.91 Å (1.4 μB on Co)", "energy_meV_per_magnetic_atom": 268}]}, "ground_state": {"method": "r²SCAN", "program": "dft", "energy_above_hull_meV_per_atom": 59}, "notes_on_the_results": {"notes": ["By their coarse meshes of k-points, the list's energies can be several meV off.", "The polarisation is averaged over about 0.1 eV, and is negative since it favours the minority spin.", "This is the lowest state found from 19 collinear starts. The list's distances and energies, per Fe or Co atom, are from rougher runs with fewer k-points, on the structure relaxed from parallel spins. With the two compared states relaxed and with the full k-points, the best other state lies 59 meV per Fe or Co atom higher. The list leaves out further states, from +144 up."]}}